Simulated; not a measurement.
{"formula": "In3AlO6", "space_group": "R-3", "property": "point defect", "of": {"defect": "interstitial In"}, "method": {"name": "r²SCAN supercell at one k-point, searched from several starting structures in PBEsol, corrected for its size, and set against HSE06's band edges", "program": "VASP 6.6.1, with our DFT code for the band edges and the permittivity, and pydefect 0.10.1 for the correction"}, "notes": ["Charges from +3 to +1 were calculated, in a supercell of 80 atoms whose images lie 10.5 Å apart. There, at one mean-value k-point, away from Γ, VASP relaxed seven defect structures with PBEsol, and then, with r²SCAN, the best at each charge that the defect held. A relaxation stops, often at its first step in the second functional, once it is predicted to gain under 4 meV more in the first or 8 meV in the second, and that gain is counted. One that runs out of steps may have up to 50 meV left. The size correction (after Kumagai and Oba) uses a static permittivity of 10.0 to 11.1 by axis.", "The remaining notes are on the crystal's structure and ground state.", "The gap of an oxide of Zn, Cd, In or tetravalent Sn in r²SCAN is often half the real one."], "caution": "Some of these results are doubtful; see the notes after them.", "values": {"host_band_gap_eV": 3.34, "stable_charges": [3, 2], "further_charges_may_be_stable": true, "transition_levels": [{"charges": "+3/+2", "above_valence_band_eV": null, "below_conduction_band_eV": null}], "formation_energy_with_fermi_level_at_valence_band_top_eV": {"+3": -3.45, "+2": null}, "formation_energy_with_fermi_level_in_mid_gap_eV": 1.55, "growth_for_these_energies": {"favours_the_defect": "most", "chemical_potentials_from_elements_at_0_K_eV": {"In": -0.03}, "in_equilibrium_with": ["the phases into which the crystal would decompose, in its place", "solid In₂O₃ from the Materials Project", "solid InO from Alexandria"]}, "opposite_growth": {"chemical_potentials_from_elements_at_0_K_eV": {"In": -2.98}, "in_equilibrium_with": ["the phases into which the crystal would decompose, in its place", "O₂ gas at 1000 K and 1 bar", "solid In₂O₃ from the Materials Project"], "adds_to_formation_energy_eV": 2.95}, "unpaired_electrons": {"+3": 0, "+2": 1}}, "structure": {"cell": {"a": 8.851, "c": 10.459}, "sites": [["In", "18f", 0.0422, 0.267, 0.2066], ["Al", "3a", 0, 0, 0], ["Al", "3b", 0, 0, 0.5], ["O", "18f", 0.0246, 0.1979, 0.4031], ["O", "18f", 0.0265, 0.1829, 0.8877]], "relaxed_in": "r²SCAN", "starting_structure": "a calculated one from the Alexandria database"}, "ground_state": {"method": "r²SCAN", "program": "our DFT code", "energy_above_hull_meV_per_atom": 25, "magnetic_order": "none"}, "notes_on_the_results": {"notes": ["Aligned by the mean electrostatic potential, HSE06's valence-band top lies 0.76 eV below r²SCAN's, and its conduction-band bottom 0.20 eV above r²SCAN's, whose gap is 2.38 eV with the supercell's settings. Unless it is said below, a deep level stays put while those edges move, so its depth changes by that edge's shift.", "It isn't known whether the defect can turn negative.", "At a charge of +3, it has 6 O at 2.09 to 2.20 Å. At a charge of +2 the defect has the localised electron. 22% of its orbital is on one In, with 10% on another In and 24% in all on three O nearby. The first In's 6 bonds to O, of 2.06 to 2.49 Å, lengthen by between 0.00 and 0.29 Å.", "These energies put the crystal 25 meV per atom above its competing phases of other formulas, which is within the functional's error, so it is taken as level with them, which narrows the chemical potentials' range or fixes them. From its element at 0 K, whatever else that would form, it costs 0.03 eV less.", "The following capture's numbers are only for information, and aren't settled, since the energy of one of its two charges isn't. At a charge of +2 the defect can capture a hole from the valence-band top, which frees 2.80 eV. The atoms then move, by 2.9 amu^½ Å in mass-weighted distance, and give 1.14 eV to phonons, so the emission peaks at 1.66 eV. Of that relaxation, 0.35 eV is the correction for the cell's size, mostly for the ions' polarisation beyond it. The motion and its forces are only those within the cell. By the forces that set off that motion, the phonons' mean energy is 52 meV, and so the Huang–Rhys factor is 22. That makes the band 0.57 eV wide at half its height in the cold, and 0.66 eV at 300 K. The two states' parabolas cross 0.60 eV up, which is the classical barrier to capture without light. Any error in HSE06's gap passes into these energies.", "These further numbers aren't settled. A state at a charge of +1 isn't counted, since this method can't put a further, loosely held electron on the same footing as the trapped first one. If it is counted, then by r²SCAN's own states, at +3, +2 and +1, without the trapped one, (+2/+1) lies 0.04 eV inside the conduction band. A carrier in a wide orbital is counted from its band edge there, and moves with it from r²SCAN to HSE06. The energy of so spread an electron depends on the cell. At its one k-point, the perfect crystal's lowest empty level lies 0.81 eV above the conduction-band bottom.", "At a charge of +2 the electron is loosely trapped. In our tests such ones came out up to 1.1 eV deeper than in HSE06, so that charge's energy and levels aren't settled. Whether a charge more negative than +2 is stable isn't known, since that turns on an energy that this method can't give.", "These numbers aren't settled, and are only for information. With the Fermi level at the valence-band top, the formation energy came out at −0.65 eV at a charge of +2, 2.57 eV or less at +1 and 5.87 eV or less at 0. A bound isn't a run's energy, but that of the next charge with a weakly bound carrier added. A localised carrier's energy is from an orbital of the distorted cell without it, and moves with its band edge from r²SCAN to HSE06. Counted from the valence-band top, the runs put the level (+3/+2) at 2.80 eV.", "O₂ is taken as no richer than at 1000 K and 1 bar, and all else is at 0 K. With the Fermi level less than 1.15 eV above the valence-band top its energy is below zero, so it would form until it had pushed the Fermi level back.", "The size correction reaches 2.5 eV, so the energy at a charge of +3 is less sure. Only its likeliest places were calculated, so a lower one may have been missed. Only the nearest neighbours are listed, so longer bonds may be left out. HSE06 often makes so wide a gap too narrow, by a few tenths of an eV or, in the widest, by over 2 eV, so levels may lie further from one edge or both than is given, and one just inside the true gap may be missed. The edges' error also passes into the formation energies of charged states, and of those with a shallow or localised carrier."], "on_the_method": {"known_error": "This sort of defect wasn't checked systematically, but donors' levels deeper than 0.1 eV were 0.4 eV from measured ones on average, and anion vacancies' 0.6 eV; formation energies were 0.5 eV off for Schottky and Frenkel pairs, nearly all in halides, and a like calculation of neutral oxygen vacancies was 0.8 eV off."}}, "run_times": {"this_property": ["Our DFT code, r²SCAN single point (20 atoms, 54 k-points): 8 s on 4 vCPUs (AMD EPYC).", "Our DFT code, HSE06 single point with band energies (20 atoms, 54 k-points, bands at 2 k-points): 81 s on 16 vCPUs (AMD EPYC).", "Our DFT code, r²SCAN single point with band energies (20 atoms, 81 k-points, bands at 4 k-points): 9 s on 4 vCPUs (AMD EPYC).", "Our DFT code, r²SCAN DFPT Γ-point phonons, permittivity and Born charges with their ground state (20 atoms, 81 k-points, further k-points of its own for the field's response): 68 s on 16 vCPUs (AMD EPYC).", "pydefect, finite-size charge corrections, 14 runs: 2 s each on 4 vCPUs (Intel Xeon), summing to 28 s.", "Its runs, timed or not, include those on the perfect crystal, and any on an element, but not those behind its hull of competing phases."]}}